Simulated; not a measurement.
{"formula": "SrOs2P2", "space_group": "I4/mmm", "property": "band gap", "method": {"name": "HSE06, without phonons or spin–orbit coupling, but for the values that name the coupling", "program": "dft", "known_error": "In our tests HSE06 closed several narrow gaps, of up to 0.3 eV, and an optical one of 0.75 eV. A zero can also be false where the real crystal has a lower symmetry."}, "structure": {"cell": {"a": 4.055, "c": 11.374}, "sites": [["Sr", "2a", 0, 0, 0], ["Os", "4d", 0, 0.5, 0.25], ["P", "4e", 0, 0, 0.3503]], "relaxed_in": "r²SCAN", "starting_structure": "a calculated one from the Materials Project"}, "values": {"band_gap_eV": 0.0, "band_gap_with_spin_orbit_eV": 0.0}, "ground_state": {"method": "r²SCAN", "program": "dft", "energy_above_hull_meV_per_atom": 0, "band_gap_eV": 0.0, "band_gap_with_spin_orbit_eV": 0.0, "magnetic_order": "none"}, "notes_on_the_results": {"notes": ["When HSE06 is made self-consistent with spin–orbit coupling, there is still no gap."]}, "run_times": {"this_property": ["HSE06 single point with band energies (5 atoms, 147 k-points, bands at 5 k-points): 23 s on 16 vCPUs (AMD EPYC).", "r²SCAN+SOC single point with band energies (5 atoms, 256 k-points, with a search for the band edges over many further k-points): 7 s on 16 vCPUs (AMD EPYC).", "HSE06+SOC single point with band energies (5 atoms, 147 k-points, bands at 5 k-points): 3.5 min on 16 vCPUs (Intel Xeon).", "Together these used 64 vCPU-minutes."]}}